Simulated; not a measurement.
{"formula": "La3Hf2O4N3", "space_group": "Imm2", "property": "refractive index and optical absorption", "method": {"name": "r²SCAN by independent particles, moved to HSE06's gap, without excitons, local fields, phonons or spin–orbit coupling", "program": "dft", "known_error": "In our tests on 54 crystals with direct gaps over 1.2 eV, it missed the refractive index measured below the gap by 3% on average, while Abbe numbers were about a quarter too high, and absorption near the edge was often only half the measured."}, "notes": ["r²SCAN misplaces the f levels of La, so the transitions from or to them are unreliable.", "The onsets share the error of HSE06's gap. In our tests on 150 semiconductors to which it gave 1 to 4 eV, HSE06 missed the measured gap by 0.3 eV on average, and was up to about 1 eV too narrow in ionic ones.", "The remaining notes are on the crystal's structure and ground state.", "The gap in r²SCAN is typically 20 to 30% too narrow, by our tests."], "structure": {"cell": {"a": 4.254, "b": 20.898, "c": 4.086}, "sites": [["La", "2a", 0, 0, 0], ["La", "4d", 0, 0.1832, 0.1291], ["Hf", "4d", 0, 0.4004, 0.1183], ["O", "4d", 0, 0.2928, 0.1237], ["O", "4d", 0, 0.3851, 0.6286], ["N", "2b", 0, 0.5, 0.1859], ["N", "4d", 0, 0.1034, 0.6531]], "relaxed_in": "r²SCAN", "starting_structure": "a calculated one from the Alexandria database"}, "values": {"refractive_index_at_long_wavelengths": 2.39, "electronic_permittivity": 5.7, "refractive_index_at_589_nm": 2.5, "refractive_index_at_589_nm_by_polarisation": {"along a": 2.57, "along b": 2.53, "along c": 2.39}, "birefringence_at_long_wavelengths": 0.133, "birefringence_at_589_nm": 0.172, "abbe_number": 15, "onset_of_direct_absorption_at_1_per_μm_eV": 2.93, "onset_above_band_gap_eV": 0.06, "onset_of_direct_absorption_at_10_per_μm_eV": 3.74, "direct_absorption_at_589_nm_per_μm": 0, "efficiency_of_an_ideal_solar_cell_0.5_μm_thick_by_direct_absorption_percent": 5.0}, "ground_state": {"method": "r²SCAN", "program": "dft", "energy_above_hull_meV_per_atom": 80, "magnetic_order": "none"}, "notes_on_the_results": {"notes": ["Every transition is moved up by 0.73 eV, which makes the least direct gap 2.88 eV, as in HSE06. That is also its band gap.", "The transition across r²SCAN's least direct gap, at Γ, is weak: its Kane energy 2|p|²/m is 0.42 eV, as a mean over polarisations (0.00 along a, 1.3 along b and 0.00 along c). The first transition at that point whose mean Kane energy is 1 eV or more lies 1.40 eV higher.", "Some polarisation reaches 1 per μm at 2.88 eV, and at 3.30 eV all of them do, a spread of 0.42 eV. By axis, it is first reached at 3.30 eV along a, 2.88 eV along b and 3.18 eV along c.", "Up to 10 eV, the mean ε₂, smoothed by 0.1 eV, has peaks of 6.6 at 6.1 eV and 7.0 at 7.5 eV.", "Sunlight (AM1.5G) offers 2.6 mA/cm² above the band gap of 2.88 eV, of which a film 500 nm thick on a mirror, with no reflection at its front, absorbs 2.1. With only the radiative loss of a perfect absorber with that gap, a film's efficiency would be 5.0%."]}, "run_times": {"this_property": ["HSE06 single point with band energies (12 atoms, 64 k-points, bands at 4 k-points): 24 s on 16 vCPUs (AMD EPYC).", "r²SCAN single point with independent-particle optics (12 atoms, 100 k-points, 50-point k-mesh for the optics, 147 bands, k·p interpolation between the k-points): 66 s on 4 vCPUs (AMD EPYC).", "r²SCAN single point with independent-particle optics (12 atoms, 100 k-points, 1 k-point for the optics, 65 empty bands): 28 s on 4 vCPUs (AMD EPYC).", "Together these used 13 vCPU-minutes."]}}